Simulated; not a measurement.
{"formula": "Li2Ni3SbO8", "space_group": "R-3", "property": "relaxed structure and formation energy", "method": {"name": "r²SCAN+U (U = 2.4 eV on Ni)", "program": "dft", "known_error": "On oxides and halides with a U in our tests, it missed measured formation enthalpies by 0.03 eV per atom and volumes by 1% on average. Its competing phases and elements may have used any of our builds. Put on one zero, their energies agreed within 0.13 meV per atom in nine of ten, but about one magnetic run in fifty ended in another state."}, "notes": ["A learned potential took the relaxation's first steps, and DFT finished it. No distortion of lower symmetry was looked for, except any that an order of spins or orbitals brings, so the crystal may be unstable against one.", "The values with spin–orbit coupling rest on a further run, with no atom moved and the spins started along c. All the others leave it out.", "The hull is built from a list of measured and predicted phases of these elements, in the same method. Most of those were relaxed by a learned potential and then loosely by DFT, which in a few left the potential's cell as it was.", "The energies of the metals with a U, and of O₂, F₂ and Cl₂, each have a shift that is fitted to measured formation enthalpies.", "A label such as O1 counts that element's sites, in the structure's order.", "The formation energy is relative to bcc Li, Ni's fitted energy, rhombohedral Sb and O₂'s fitted energy.", "The relaxed crystal is itself among the listed phases, one from the Materials Project.", "In our tests on oxides, the gap in r²SCAN with a U missed measured ones by 0.5 eV on average, and was about as often too wide as too narrow.", "r²SCAN+U can choose the wrong magnetic order, or give one to a crystal that really has none."], "caution": "Some of these results are doubtful; see the notes after them.", "values": {"formation_energy_eV_per_atom": -1.484, "energy_above_hull_meV_per_atom": 7, "band_gap_eV": 0.76, "gap_is_direct": false, "least_direct_gap_eV": 1.05, "density_g_per_cm3": 5.12, "volume_Å3_per_atom": 10.19, "magnetic_order": "ferromagnetic", "kind_of_order_is_decided_in_this_method": true, "net_moment_μB_per_formula_unit": 3.0, "formation_energy_with_spin_orbit_eV_per_atom": -1.481, "band_gap_with_spin_orbit_eV": 0.76, "dimensions_of_bonding": 3, "is_polar": false, "nearest_neighbours_Å": {"Ni–O": 1.9, "Li–O": 1.94, "Sb–O": 1.99}, "neighbours": {"Li": "4 O (3 at 1.94 and 1 at 2.11 Å) [LiO₄ tetrahedron]", "Ni": "6 O (4 at 1.90 and 2 at 2.14 Å) [NiO₆ octahedron, uneven bonds, angles 80 to 100°]", "Sb": "6 O at 1.99 Å [SbO₆ octahedron, angles 85 to 95°]", "O1": "3 Ni at 1.90 Å and 1 Li at 2.11 Å", "O2": "2 Ni at 1.90 and 2.14 Å, 1 Li at 1.94 Å and 1 Sb at 1.99 Å"}, "shortest_distances_of_other_pairs_Å": {"Ni–Ni": 2.9, "Ni–Sb": 2.97, "Li–Sb": 3.4, "Li–Ni": 3.45, "Li–Li": 3.53}, "lowest_mixture_of_other_formulas": [{"formula": "Li3Ni2SbO6", "space_group": "C2/m", "share_of_atoms": 0.429, "formation_energy_eV_per_atom": -1.836, "structure_is_from": "the Materials Project"}, {"formula": "Ni7O8", "space_group": "Fm-3m", "share_of_atoms": 0.306, "formation_energy_eV_per_atom": -1.166, "structure_is_from": "our own calculations"}, {"formula": "LiSbO3", "space_group": "Pnna", "share_of_atoms": 0.179, "formation_energy_eV_per_atom": -1.942, "structure_is_from": "the Materials Project"}, {"formula": "O2", "share_of_atoms": 0.087}], "energy_above_that_mixture_meV_per_atom": 7}, "structure": {"cell": {"a": 5.8, "c": 14.688}, "sites": [["Li", "6c", 0, 0, 0.3718], ["Ni", "9d", 0.5, 0, 0.5], ["Sb", "3a", 0, 0, 0], ["O", "6c", 0, 0, 0.2278], ["O", "18f", 0.0263, 0.4843, 0.7512]], "relaxed_in": "r²SCAN+U (U = 2.4 eV on Ni)", "before_relaxation": {"source": "a calculated one from the Alexandria database", "space_group": "R-3", "cell": {"a": 5.875, "c": 14.813}, "sites": [["Li", "6c", 0, 0, 0.3709], ["Ni", "9d", 0.5, 0, 0.5], ["Sb", "3a", 0, 0, 0], ["O", "6c", 0, 0, 0.2284], ["O", "18f", 0.0264, 0.4851, 0.7515]]}}, "notes_on_the_results": {"notes": ["Through its 4 O, Li shares corners with 9 Ni and 3 Sb. Through its 6 O, Ni shares edges with 4 Ni and 2 Sb, and corners with 6 Li. Through its 6 O, Sb shares edges with 6 Ni, and corners with 6 Li.", "Another structure of this formula, one from the Materials Project in space group P31c, lies 2 meV per atom below the crystal, which counts as a tie, and its volume is about 4% smaller.", "Occupations of the d shells' natural orbitals, out of 1 for each spin, with U = 2.4 eV on Ni: Ni, majority 1.00 × 2, 0.99 × 2, 0.60 and minority 1.00 × 3, 0.36, 0.23.", "The electrons with a U may settle in several states, and this is the lowest that a search found in this cell.", "The band gap is indirect, from Γ to a point near k = (0.65, −0.44, 0.42). Both edges of the gap belong to the majority spin. The least direct gap within one spin lies at a point near k = (0.39, 0.06, 0.12). Here k is in the reciprocal axes of the conventional cell."]}, "run_times": {"relaxation_and_ground_state": ["The learned potential PET-OMat, first guess at the structure, which DFT may not use (14 atoms): 8 s on 4 vCPUs (Intel Xeon).", "r²SCAN+U single point, 9 runs (14 atoms): from 6 s (50 k-points, spin-polarised, light settings) to 15 s (4×4×4 k-mesh, spin-polarised) on 4 vCPUs (Intel Xeon), summing to 1.7 min.", "r²SCAN+U single point, 10 runs (spin-polarised): from 9 s (28 atoms, 64 k-points, light settings) to 89 s (28 atoms, 200 k-points) on 16 vCPUs (Intel Xeon), summing to 4.9 min.", "r²SCAN+U search for the lowest filling of the orbitals, 3 runs (14 atoms, 16 k-points, spin-polarised, light settings): 9 to 12 s each on 4 vCPUs (Intel Xeon), summing to 31 s.", "r²SCAN+U relaxation, 2 runs (14 atoms, spin-polarised): 20 s (5×5×5 k-mesh, 7 steps) and 42 s (400 k-points, 6 steps) on 16 vCPUs (Intel Xeon).", "r²SCAN+U single point with band energies, 3 runs (14 atoms, 400 k-points, spin-polarised): from 12 s (bands at 33 k-points) to 23 s (bands at 147 k-points) on 16 vCPUs (Intel Xeon), summing to 47 s.", "r²SCAN+U single point with band energies (14 atoms, 98 k-points, bands at 18 k-points, spin-polarised): 16 s on 4 vCPUs (Intel Xeon).", "r²SCAN+U+SOC single point with band energies (14 atoms, 98 k-points, bands at 18 k-points): 14 s on 16 vCPUs (Intel Xeon).", "Together these used 2.0 vCPU-hours."]}}